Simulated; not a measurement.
{"what": "One Ar atom of 75 eV hits bare amorphous InGaZnO₄, along the normal, as an ion from a plasma would", "aimed_at": "a point 0.1 Å from the middle of the widest gap between the top atoms", "series": "Other records change one of the energy, the projectile, the angle, the aim and the surface.", "method": "Born–Oppenheimer dynamics on r²SCAN forces from plane-wave PAW DFT in VASP, at a cutoff of 400 eV, with the PAW files O_GW_new, Zn_GW, In_d_GW, Ga_d_GW, H_GW and Ar_GW, the Γ point, Gaussian smearing of 0.08 eV and no dipole correction. Our script moved the atoms by velocity Verlet, with a varying time step. The slab was relaxed in r²SCAN, to forces of 0.04 eV/Å, and starts at rest, with no thermal or zero-point motion. The Ar arrives as a neutral atom with 75 eV far from the surface, and stands for an ion that has been neutralised on its way in. The atoms at the slab's back are on weak springs, with friction and a mass of at least 16 daltons, so that they take up the shock as a deep solid would. Atoms over 6.1 Å to the side of the first contact have a weaker friction, which takes up what would have spread sideways, unless the projectile has touched them or they're off their sites. Spin-polarised states are tried as atoms come loose. They're also tried every 70 steps while a bond is broken. From 144 fs on, up to 32 more trials come every four steps while a recoil of B, C, N, O, S, Se, Mo or W that has been torn from its bonds has no moment, or has come back with a high spin (when a lower one is tried), and up to 20 of them every ten steps while a bond is broken and there's no spin. A torn recoil counts as loose. If a trial's state is lower, and the atom or group that gains the moment is loose, that gets the difference back as motion, having been pulled back by too high a state. Otherwise the difference is lost. Whatever comes clear of the slab is taken out of the cell, and its energy is corrected for the rest of its way by calculating it and the slab apart. The run ends 60 fs after the last atom had 1 eV or was on its way out, or at a limit of time or steps. It goes on for up to 510 fs after the hardest collision while a halogen, or a projectile heavier than He, is driven in and most of the energy is potential, since it may then rebound. If a bond has changed, an atom other than H is over 2 Å from its place, or the slab has gained or lost an atom, it's then relaxed with its back held, which is a sudden quench. But this flight was stopped early, at 402 fs, and wasn't relaxed, so its greatest and closest values are those up to then. Any fall to another spin state that VASP made by itself, between trials, counts in the total's error.", "surface": "The slab was cut from a glass that the learned potential PET-MAD-S 1.6 quenched from the melt, and that r²SCAN+rVV10 relaxed to zero stress. Its lower part is held, and carries three split water molecules. That potential placed the water, and annealed the slab, and r²SCAN+rVV10 then chose among several forms. This is one patch of 1.2 nm² of one glass, whose sites differ from each other and from other patches'. For this impact it was repeated sideways, to 2 times the area. The cell is Ga₂₄In₂₄Zn₂₄O₁₀₂H₁₂, over 233 Å², and 11.4 Å thick. Here only 40 atoms count as its back, and the rest are free.", "known_errors": "This is one trajectory, and no yield or mean. The first collision changes smoothly with the aim and the energy, but what leaves and what damage stays can change wholly with a shift of a few tenths of an Å, as a real surface's vibrations would bring. The surface is undamaged, where one under a plasma is soon disordered. The electrons stay in their ground state, so an ion's neutralisation energy and any heating of the electrons are left out. Along the part of its path that lies no more than 1 Å outside the slab, Lindhard and Scharff's formula puts the projectile's loss to them at 6.9 eV (9% of its energy), which is only a rough guide for so slow an atom. The usual cells' sizes and frictions were tested with the learned potential NEP89 and a ZBL repulsion, on 780 impacts of Ar at 25 to 75 eV on 13 surfaces, against cells of about 800 to 1,500 atoms, which for the amorphous ones were wider but no deeper. The projectile's fate was the same in 97%, and the energy that it kept differed by a mean 0.4% of the impact's. Where either cell lost an atom off its top, both lost as many in about 70%. The counts of broken bonds differed by 28% of their mean. This sort of impact hasn't been checked against measurements.", "doubts": ["Some of these results are doubtful; see the notes after them."], "depths": "Depths count down from the host's top, which is the highest atom of its own elements in the slab at rest, outside any loose molecule, and are negative above that. Bonds are judged by distance.", "first_atoms_near_the_line_of_flight_in_r²SCAN": [{"atom": "O", "depth_Å": 1.79, "off_the_line_by_Å": 1.13, "bonded_to": "3 Zn", "its_shortest_bond_Å": 1.83, "Bader_charge_e": -1.18}, {"atom": "Zn", "depth_Å": 2.44, "off_the_line_by_Å": 1.83, "bonded_to": "4 O", "its_shortest_bond_Å": 1.85, "Bader_charge_e": 1.25}, {"atom": "Zn", "depth_Å": 3.12, "off_the_line_by_Å": 1.03, "bonded_to": "4 O", "its_shortest_bond_Å": 1.9, "Bader_charge_e": 1.29}, {"atom": "O", "depth_Å": 4.2, "off_the_line_by_Å": 1.05, "bonded_to": "1 Ga and 3 Zn", "its_shortest_bond_Å": 1.87, "Bader_charge_e": -1.28}], "outcome_in_r²SCAN": "The Ar is reflected, and keeps 2.09 eV (2.8% of its energy). Nothing else leaves within 402 fs. The computing time ran out before the impact was over, so the slab wasn't relaxed.", "the_trajectory_in_r²SCAN": {"fs": 402, "steps": 196, "the_projectile's_greatest_depth_Å": 5.65, "its_closest_approaches_Å": {"Ga": 1.96, "In": 1.63, "O": 1.48, "Zn": 1.47}, "falls_to_a_lower_electronic_state": ["0.01 eV at 71 fs"], "what_came_clear": [{"what": "Ar", "through": "the top", "clear_after_fs": 338, "kinetic_energy_far_away_eV": 2.09, "degrees_from_the_normal": 26, "turned_by_degrees": 154, "cost_of_the_rest_of_its_way_when_taken_out_eV": 0.02}], "greatest_kinetic_energy_of_one_of_the_slab's_atoms_eV": {"O": {"in_the_trajectory": 8.47, "from_a_head-on_collision_of_two_free_atoms": 61.26}, "In": {"in_the_trajectory": 10.44, "from_a_head-on_collision_of_two_free_atoms": 57.45}, "Ga": {"in_the_trajectory": 2.5, "from_a_head-on_collision_of_two_free_atoms": 69.47}, "Zn": {"in_the_trajectory": 9.2, "from_a_head-on_collision_of_two_free_atoms": 70.63}}, "where_the_energy_is_at_the_end_eV": {"the_motion_of_all_that_left": 2.09, "the_motion_of_all_that_stayed": 21.95, "potential_energy": 24.17, "taken_up_by_friction": 26.19, "lost_in_changes_of_electronic_state": 0.02, "lost_by_the_total's_error": 0.58}, "some_steps": {"columns": ["fs", "the projectile's depth, Å", "its kinetic energy, eV", "its nearest atom, Å", "the slab's kinetic energy, eV", "the potential energy, eV"], "rows": [[0.7, -1.32, 75.02, "O 3.31", 0.0, -0.02], [4.1, -0.67, 74.86, "O 2.71", 0.0, 0.13], [7.5, -0.02, 73.56, "O 2.14", 0.02, 1.38], [11.0, 0.63, 68.14, "O 1.68", 0.46, 6.35], [14.7, 1.27, 59.75, "O 1.48", 3.21, 12.01], [18.6, 1.9, 52.23, "Zn 1.65", 8.44, 14.19], [22.0, 2.38, 43.22, "Zn 1.47", 11.67, 20.09], [22.9, 2.49, 41.95, "Zn 1.48", 13.19, 19.81], [48.1, 4.76, 22.04, "O 1.87", 22.55, 30.2], [105.2, 4.67, 5.39, "O 2.26", 26.32, 40.58], [222.8, 1.84, 2.25, "Zn 2.38", 21.29, 38.25], [322.6, -1.05, 2.12, "Zn 3.95", 21.66, 30.47], [364.1, null, null, null, 19.62, 29.52]]}}, "the_hardest_collision": {"about": "The step with the greatest force on the projectile, before anything had left. Its potential energy counts from the slab at rest and the projectile far away, and is a single point in each method on r²SCAN's structures.", "fs": 22.0, "depth_Å": 2.38, "nearest_atom": "Zn", "distance_Å": 1.47, "r²SCAN_force_eV_per_Å": 53.4, "the_projectile's_kinetic_energy_eV": 43.22, "potential_energy_eV": {"r²SCAN": 20.09, "r²SCAN+rVV10": 19.86, "PBEsol": 19.13, "RPBE": 21.17}, "the_methods'_spread": "2.04 eV, which is 3% of the impact's energy"}, "starting_structure": {"about": "36 atoms at and beneath the first contact, relaxed in r²SCAN. All places are in Cartesian Å, with x and y from the aim, and z from the host's top. The line of flight crosses x = y = 0 at z = -1.18.", "cell": [[-10.511, 10.751, 0.0], [-11.147, -10.751, 0.0], [0.0, 0.0, 25.4]], "r²SCAN_gap_on_these_k-points_eV": 2.0, "atoms": ["O 3.98 -1.50 -0.42", "O -3.83 -2.51 -0.95", "O 0.80 4.60 -0.99", "In -1.17 4.45 -1.18", "Zn -2.62 -1.33 -1.62", "O -0.92 -0.65 -1.79", "Ga 3.59 -0.49 -1.89", "Zn -4.92 1.49 -2.03", "O 4.03 1.27 -2.21", "O -1.75 2.87 -2.40", "Zn -1.50 1.04 -2.44", "Ga 1.57 4.63 -2.59", "O -3.58 0.21 -2.61", "O -2.23 -4.68 -2.60", "O 4.91 -1.54 -2.88", "Zn 0.45 -0.93 -3.12", "O 2.34 -0.97 -3.20", "O 1.24 3.05 -3.59", "In 3.28 2.55 -3.80", "In -3.26 3.42 -3.81", "O 0.81 -4.81 -3.82", "O -0.57 0.89 -4.20", "In -1.09 -4.02 -4.23", "Ga 3.67 -1.86 -4.32", "Ga -4.04 -0.12 -4.41", "O -0.22 -2.09 -4.57", "Ga -0.19 2.65 -4.69", "O -3.92 1.68 -4.96", "O -1.60 3.88 -5.02", "O 3.43 1.43 -5.46", "O -2.82 -0.97 -5.48", "Zn -1.02 -0.40 -5.52", "O 2.85 -1.63 -6.06", "Zn 0.93 -2.24 -6.11", "O 0.55 2.35 -6.38", "O 0.01 -0.75 -7.24"]}, "notes_on_the_results": {"doubts": ["The run reached its limit of computing time at 402 fs, while an atom was still fast or loose or might rebound, so more might yet have happened."]}, "run_times": ["r²SCAN relaxation in VASP, 2 runs (186 atoms): 4,363 to 9,011 s each on 32 vCPUs (AMD EPYC).", "single points of a free atom or molecule in VASP, in several spin states (r²SCAN) (1 atoms): 32 s on 16 vCPUs (AMD EPYC).", "a leg of a r²SCAN trajectory in VASP, 19 runs (187 atoms): 7,383 to 20,782 s each on 32 vCPUs (AMD EPYC, Intel Xeon).", "single points in VASP (r²SCAN, r²SCAN+rVV10, PBEsol, RPBE), 2 runs (186 to 187 atoms): 1,738 to 2,104 s each on 32 vCPUs (AMD EPYC).", "single points of a free atom or molecule in VASP, in several spin states (r²SCAN, r²SCAN+rVV10, PBEsol, RPBE) (1 atoms): 54 s on 16 vCPUs (AMD EPYC).", "r²SCAN single point in VASP, with Bader's charges by critic2 (186 atoms): 1,355 s on 32 vCPUs (AMD EPYC)."]}